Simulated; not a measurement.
{"formula": "HgIn2UI6", "space_group": "P1", "property": "refractive index and optical absorption", "method": {"name": "r²SCAN+U by independent particles, moved to HSE06's gap, without excitons, local fields, phonons or spin–orbit coupling", "program": "dft", "known_error": "We have no test on magnets, and in our tests on 54 other crystals with direct gaps over 1.2 eV, it missed the refractive index measured below the gap by 3% on average."}, "notes": ["Spin–orbit coupling, which is left out, splits a partly filled f shell, and may change the gap and this spectrum markedly.", "The onsets share the error of HSE06's gap. We have no test on such magnets, and in our tests on four magnetic dioxides of actinides HSE06 missed the measured gap by 0.3 eV on average.", "The remaining notes are on the crystal's structure and ground state.", "The ground state's moments on uranium are the spins alone, without the orbital moments that spin–orbit coupling brings. The real moments on uranium, and their order, may be quite different, or they may vanish.", "An order of f orbitals can distort a crystal far more here than it really does.", "In our tests on UO₂, CeO₂ and CeF₃, the gap in r²SCAN+U was about 1 to 3 eV too narrow (against the measured gaps in Chen and Kaltsoyannis, J. Phys. Chem. C 126, 11426, 2022; Lukens et al., Chemical Science, 2023; and Itoh et al., Journal of Luminescence, 2009).", "r²SCAN+U can choose the wrong magnetic order, or give one to a crystal that really has none."], "caution": "Some of these results are doubtful; see the notes after them.", "values": {"refractive_index_at_long_wavelengths": 2.26, "electronic_permittivity": 5.1, "refractive_index_at_589_nm": 2.45, "refractive_index_at_589_nm_by_polarisation": {"at 31° from a": 2.37, "at 58° from b": 2.46, "perpendicular to the ab plane": 2.52}, "birefringence_at_long_wavelengths": 0.089, "birefringence_at_589_nm": 0.146, "abbe_number": null, "onset_of_direct_absorption_at_1_per_μm_eV": 1.72, "onset_above_band_gap_eV": 0.07, "onset_of_direct_absorption_at_10_per_μm_eV": 3.64, "direct_absorption_at_589_nm_per_μm": 2.3, "efficiency_of_an_ideal_solar_cell_0.5_μm_thick_by_direct_absorption_percent": 24.2}, "structure": {"cell": {"a": 8.178, "b": 8.318, "c": 8.48, "alpha": 83.72, "beta": 62.64, "gamma": 63.08}, "sites": [["Hg", "1a", 0, 0, 0], ["In", "1a", 0.1695, 0.9992, 0.2882], ["In", "1a", 0.3566, 0.5805, 0.9539], ["U", "1a", 0.0786, 0.5061, 0.6156], ["I", "1a", 0.2899, 0.2637, 0.8253], ["I", "1a", 0.3339, 0.7084, 0.5506], ["I", "1a", 0.4168, 0.258, 0.2712], ["I", "1a", 0.727, 0.7407, 0.9559], ["I", "1a", 0.8461, 0.2836, 0.664], ["I", "1a", 0.8779, 0.7629, 0.4099]], "relaxed_in": "r²SCAN+U (U = 1 eV on uranium)", "starting_structure": "a calculated one from the Alexandria database"}, "ground_state": {"method": "r²SCAN+U", "program": "dft", "energy_above_hull_meV_per_atom": 79, "magnetic_order": "antiferromagnetic", "kind_of_order_is_decided_in_this_method": false}, "notes_on_the_results": {"notes": ["Every transition is moved up by 0.79 eV, which makes the least direct gap 1.67 eV, as in HSE06. The band gap in HSE06 is 1.65 eV, and without phonons nothing is absorbed between the two.", "The transition across r²SCAN+U's least direct gap is forbidden or nearly so: its Kane energy 2|p|²/m is under 0.01 eV. The first transition at that point whose mean Kane energy is 1 eV or more lies 2.25 eV higher.", "Some polarisation reaches 1 per μm at 1.69 eV, and at 2.11 eV all of them do, a spread of 0.42 eV. The first polarisation lies at 42° from c and the last at 6° from b, 58° apart.", "Up to 9 eV, the mean ε₂, smoothed by 0.1 eV, has peaks of 0.54 at 2.2 eV, 1.1 at 3.1 eV and 7.3 at 4.4 eV.", "Light of 589 nm lies above the direct gap, so the index there is the real part of a complex one, which we haven't tested and which can change fast with the wavelength. The mean index rises by 0.0949 from 656 to 486 nm, for an Abbe number of 15.3, which doesn't count, since the crystal absorbs at or near those wavelengths.", "Sunlight (AM1.5G) offers 24.1 mA/cm² above the band gap of 1.65 eV, of which a film 500 nm thick on a mirror, with no reflection at its front, absorbs 19.5. With only the radiative loss of a perfect absorber with that gap, a film's efficiency would be 24.2%.", "In a magnet one shift for all transitions is crude, and those within an ion's own shell, which colour many such crystals, are missing. With uranium, spin–orbit coupling could lower the edge by anything from almost nothing to about 1.2 eV, and no value from this spectrum is corrected for that. If p, d or f levels of Hg, uranium and I form a band edge, spin–orbit coupling mixes them, which can brighten a weak or forbidden transition, though not one that parity forbids, and can shrink the spread between polarisations. r²SCAN+U misplaces the f levels of uranium, so the transitions from or to them are unreliable.", "The remaining notes are on the crystal's structure and ground state.", "The crystal's relaxation began in space group R3 with 10 atoms in the primitive cell, and didn't keep that symmetry.", "The magnetic order is undecided, since the lowest states are too close to rank with confidence.", "The ground state's band edges weren't searched for again with spin–orbit coupling, so its gap with that may be too wide."]}, "run_times": {"this_property": ["HSE06 single point with band energies, with its SCF unconverged (20 atoms, 8 k-points, bands at 6 k-points, spin-polarised): 3.7 min on 32 vCPUs (Intel Xeon).", "HSE06 single point with band energies, 2 runs (20 atoms, 8 k-points, bands at 6 k-points, spin-polarised): 77 to 92 min each on 32 vCPUs (Intel Xeon).", "PBEsol+U single point, 2 runs (20 atoms, 4 k-points, spin-polarised): 50 s to 13 min each on 4 vCPUs (Intel Xeon).", "PBEsol+U search for the lowest filling of the orbitals (20 atoms, 4 k-points, spin-polarised, light settings): 14 min on 4 vCPUs (Intel Xeon).", "r²SCAN+U single point with independent-particle optics, 2 runs (20 atoms, 60 k-points, spin-polarised): 8.7 min (1 k-point for the optics, 61 empty bands) and 2.6 h (172 empty bands, k·p interpolation between the k-points) on 16 vCPUs (Intel Xeon).", "Together these used 138 vCPU-hours."]}}